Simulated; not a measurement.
{"formula": "Sc3ZrC2Sb2", "space_group": "P3m1", "property": "optical response and colour of a metal", "method": {"name": "r²SCAN", "program": "dft", "known_error": "In our tests on 21 metals, its reflectance near 633 nm missed the measured one by 4 percentage points in the median, but by 19 to 28 in copper, TiN and AuAl₂, and in an earlier test by 38 in VN."}, "notes": ["The spectrum is that of independent particles, without local fields or spin–orbit coupling. The free electrons' damping isn't calculated, but taken as 0.1 eV. The transitions between bands are smeared by 0.1 eV, and their lifetimes, which would smooth peaks and dips, are left out.", "A reflectance is a flat surface's at normal incidence, and the colour is that of its mirror reflection in daylight. They and ε are means over polarisations. The film is free-standing and has that mean ε, and the sunlight is AM1.5G. The sphere is far smaller than the wavelength, and a value for a range is a mean over photon energy.", "The lowest plasmon is taken as the first energy at which ε₁ rises through zero with an ε₂ under 2, or under 5 if that zero is sharp. The strongest peak of energy loss can lie far higher. Over 8 eV ε₁ often grazes zero, so the plasmon can be many eV wide, and another zero could have counted. Its energy hasn't been tested against measurement."], "structure": {"cell": {"a": 3.429, "c": 14.136}, "sites": [["Sc", "1a", 0, 0, 0], ["Sc", "1a", 0, 0, 0.3303], ["Sc", "1b", "1/3", "2/3", 0.4988], ["Zr", "1b", "1/3", "2/3", 0.8273], ["C", "1c", "2/3", "1/3", 0.4152], ["C", "1c", "2/3", "1/3", 0.9126], ["Sb", "1a", 0, 0, 0.6653], ["Sb", "1b", "1/3", "2/3", 0.1643]], "relaxed_in": "r²SCAN", "starting_structure": "a calculated one from the Open Quantum Materials Database"}, "values": {"unscreened_plasma_energy_of_free_electrons_eV": 4.34, "least_unscreened_plasma_energy_over_polarisations_eV": 2.17, "polarisation_of_plasmon_and_onset": "across c", "lowest_plasmon_eV": 17.39, "interband_onset_eV": null, "reflectance_percent": {"450 nm": 47, "550 nm": 49, "633 nm": 56, "650 nm": 57}, "permittivity_at_633_nm": {"ε1": -1.5, "ε2": 13}, "interband_ε2": {"0.5 eV": 62, "0.75 eV": 43, "1 eV": 26, "1.25 eV": 20, "1.5 eV": 20, "2 eV": 13, "3 eV": 10, "5 eV": 8.9}, "plasmonic_quality_−ε1/ε2_at_633_nm": 0.11, "colour_CIELAB": {"L*": 76, "a*": 3, "b*": 3, "C*": 4}, "sunlight_absorbed_by_an_opaque_piece_percent": 44, "daylight_through_a_10_nm_film_percent": 35, "width_of_hyperbolic_range_eV": 0.0, "absorption_of_a_small_sphere_in_water_um2_per_um3": {"400 to 700 nm": 19, "700 to 1350 nm": 4.2}, "mean_interband_ε2_from_800_to_2500_nm": 30}, "ground_state": {"method": "r²SCAN", "program": "dft", "energy_above_hull_meV_per_atom": 96, "magnetic_order": "none"}, "notes_on_the_results": {"notes": ["The free electrons' plasma energy is 4.34 eV (5.1 across c and 2.2 along c). The plasmon is given for light polarised across c, where the crystal conducts best. That polarisation's ε₁ first rises through zero at 3.43 eV, but with an ε₂ of 8.2 that is too damped to count as a plasmon. The lowest zero that is sharp, or has little loss, is the plasmon at 17.39 eV.", "Up to 8 eV, the mean ε₂ of the transitions between bands has a local peak of 65 at 0.4 eV. For light polarised across c, the ε₂ of the transitions between bands is already over 1 at 0.3 eV, the lowest energy that is looked at, so no onset is given. A clear window, in which it stays under 1 just above the plasmon, is looked for only where the plasmon lies under 5 eV.", "At 633 nm, by axis, ε is −7.9 + 13i across c and 12 + 15i along c. Depending on the polarisation, it reflects 62% across c and 44% along c, a contrast of 18 points.", "The absorption of a small sphere of it in water has no strong, clear peak between 0.5 and 5 eV, but rises to 55 μm² per μm³ by 5 eV. The sphere's plasmon needs ε₁ near −3.5 and a small ε₂.", "From 0.75 eV to 3.42 eV, ε₁ is negative for one polarisation and positive for another, and that is the widest of several such stretches. But to count as hyperbolic it has to be larger in size than ε₂ in both, and no such range is 0.05 eV wide. Within that stretch it comes nearest at 1.68 eV, where ε is −15 + 18i across c and 17 + 9.2i along c."]}, "run_times": {"this_property": ["r²SCAN single point with independent-particle optics (8 atoms, 441 k-points, 106 bands, k·p interpolation between the k-points): 70 s on 4 vCPUs (AMD EPYC)."]}}